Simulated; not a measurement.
{"compound": "Co(C6H12N3S2)3", "formula": "C18H36CoN9S6", "g_per_mol": 629.8, "ligands_with_charges_guessed_from_their_bond_lengths": {"C6H12N3S2": "CN(C)C(=S)N=C([S-])N(C)C, bound by 2 S"}, "crystal": "The start is a measured structure (at 100 K, Ramasamy et al., 2010, doi:10.1021/cm1010345; COD 4000886). As it's used here, it's in Pca2_1 and is made of molecules, with 4 C18H36CoN9S6 in a primitive cell.", "method": "Plane-wave PAW DFT in VASP 6.6.1, at 520 eV, without spin–orbit coupling. rev-vdW-DF2 relaxed the crystal, with its cell and in its starting symmetry unless a mode at Γ proved clearly unstable, and the free molecule. r²SCAN-D4, r²SCAN+rVV10 and, in all but the dearest crystals, PBE0-D4 are single points on those structures. The compound is taken to stay this crystal and to evaporate whole: melting, other crystal forms, the loss of a ligand and decomposition weren't calculated, so a value doesn't show that it can be sublimed. Each molecule is in a cube that keeps it over 9 Å from its images, with a dipole correction. The crystal's k-mesh is 2×2×1 for its energies, in a primitive cell of 13.5×13.8×14.7 Å, and repeats over at least 10.5 Å for its relaxation. PBE0's exact exchange is cut off at 7 Å in both phases. No larger or smaller molecule was tried in the vapour. Every method shares rev-vdW-DF2's harmonic vibrations. The crystal has no thermal expansion or disorder, which overstates the entropy of sublimation and the pressure. The gas is ideal, with one conformer and any mirror image. Above its melting point the real pressure is the liquid's, which is lower. The vibrations come from finite differences, of 0.007 Å in the gas and 0.015 Å in the crystal, in a cell of 280 atoms at one k-point, with Phonopy and no dipole–dipole correction. Imaginary modes count as real, and none as under 8 cm⁻¹. By our own approximation, each group that can turn has a weak further spring, so that its entropy tends to a free rotor's and doesn't grow without limit.", "known_errors": ["In a check against measurements, rev-vdW-DF2 met our marks for enthalpies and temperatures, but missed our mark for changes between like compounds. They're mostly halides, carbonyls, cyclopentadienyls and β-diketonates, with no amide or alkoxide. Some vibrations, single points and gases' shapes were redone after its first scores.", "On 69 measured crystals the enthalpy's mean error was 13% in rev-vdW-DF2, 13% in r²SCAN-D4, 19% in r²SCAN+rVV10 and 11% in PBE0-D4, with biases of +8%, +3%, +17% and +3%. Part of that is the measurements', as two of one compound differ by 13% on average, in the 39 that have several. In rev-vdW-DF2 the change between 92 like pairs was off by 14 kJ/mol (81% of its mean size), with the right sign in 40 of the 53 changes of 10 kJ/mol or more.", "On 29, the kelvins at which a measured pressure is reached were off by 8%, 12%, 8% and 12%, in that order of methods, and the pressures by a mean 1.0, 1.6, 1.0 and 1.7 powers of ten. For the 16 metal-organics, hypothetical packings included, log10 of the calculated pressure over the measured one averaged +1.2, +1.9, +0.1 and +2.4, and 9 M(acac)3's entropies of sublimation were 12 to 20% too high, which r²SCAN+rVV10's high enthalpies offset.", "Hypothetical packings were off by 24% in 25 enthalpies and 15% in 6 temperatures, in rev-vdW-DF2. The worst temperature, ZrBr4's, was off by -44%.", "A second DFT program, our DFT code, repeated 44 early crystals' static energies on the same structures. It differed by a mean 1.5% in r²SCAN+rVV10, but was always lower in rev-vdW-DF2: by 4 to 7% for compounds with carbon, and by up to 18% for halides.", "In small crystals, 680 eV (six tested) or finer grids (five) moved the static energies by 0.6% at most. Another 3 Å on the least vacuum and the mesh's least repeat (eleven) moved them by up to 0.3%, or 2% in SbI3. A larger cell for the vibrations moved six crystals' entropies by up to 1.6%, and their lowest optical modes by up to 7%, but in 39 whose first cell had forces of over 0.04 eV/Å it moved the entropy by up to 6%, and in 17 of those a low mode by 10 to 58%. ", "For a random 30 early molecules of over 35 atoms, a longer search of the gas's shapes, from another seed, gained at most 0.6 kJ/mol (0.3% of the static energy). "], "spin": {"net_unpaired_electrons": "0", "about": "The lowest that was found in r²SCAN, for the molecule in its starting shape. It's held in both phases, with the crystal's molecules parallel.", "others_in_kJ_per_mol_above_it": {"2": 123, "4": 211}}, "sublimation": [{"change": "Co(C6H12N3S2)3, crystal → Co(C6H12N3S2)3, gas", "static_energy_kJ_per_mol": {"rev-vdW-DF2": 238.6, "r²SCAN-D4": 219.0, "r²SCAN+rVV10": 247.5, "PBE0-D4": 207.7, "range": "39.8 kJ/mol, 17% of their mean size"}, "enthalpy_at_298_K_kJ_per_mol": {"rev-vdW-DF2": 231.7, "r²SCAN-D4": 212.1, "r²SCAN+rVV10": 240.6, "PBE0-D4": 200.8, "range": "39.8 kJ/mol, 18% of their mean size"}, "entropy_at_298_K_and_1_bar_J_per_mol_K": 317, "zero_point_change_kJ_per_mol": -7.8}], "vapour_pressure_over_the_crystal": {"°C": [25, 300, 350, 400], "log10_Pa": {"r²SCAN-D4": [-15.6, 2.0, 3.5, 4.8], "r²SCAN+rVV10": [-20.6, -0.6, 1.1, 2.6], "PBE0-D4": [-13.6, 3.1, 4.5, 5.7]}, "K_at_which_it_is_133_Pa_(1_Torr)": {"rev-vdW-DF2": 631, "r²SCAN-D4": 576, "r²SCAN+rVV10": 657, "PBE0-D4": 545, "range": "112 K, 19% of their mean size"}}, "parts_of_the_first_static_energy_kJ_per_mol": {"parting_the_rigid_molecules_in_rev-vdW-DF2": 255.6, "their_relaxing_in_the_gas_in_rev-vdW-DF2": -17.0, "the_D4_term_of_r²SCAN-D4": 126.0, "the_D4_term_of_PBE0-D4": 203.8}, "in_rev-vdW-DF2": {"mean_bonds_Å": {"measured": {"Co–S": 2.245}, "relaxed_crystal": {"Co–S": 2.243}, "gas": {"Co–S": 2.24}}, "crystal": {"density_g_per_cm3": 1.531, "short_contacts_between_molecules_Å": {"N···H": 2.3, "C···H": 2.45, "S···H": 2.72}, "lowest_optical_modes_at_Γ_cm-1": "13 22 23 25 27 27 30 32 33 34 35 37", "space_group": "Pca2_1", "hall_symbol": "P 2c -2ac", "cell_Å_and_degrees": [14.695, 13.802, 13.473, 90.0, 90.0, 90.0], "fractional_sites": "Co 0.5026 0.2641 0.4367; S 0.5634 0.1735 0.5574; S 0.4462 0.3782 0.5382; S 0.5573 0.1492 0.3345; S 0.6313 0.3536 0.4369; S 0.4521 0.3548 0.3102; S 0.3757 0.1768 0.4497; N 0.4470 0.2523 0.6989; N 0.6803 0.2777 0.2538; N 0.3381 0.2056 0.2488; N 0.5342 0.1243 0.7440; N 0.3593 0.3871 0.7090; N 0.6119 0.1721 0.1477; N 0.7852 0.3686 0.3348; N 0.3862 0.3145 0.1332; N 0.2532 0.0961 0.3338; C 0.5093 0.1881 0.6706; C 0.4178 0.3322 0.6536; C 0.6199 0.2073 0.2420; C 0.7007 0.3277 0.3358; C 0.3882 0.2840 0.2297; C 0.3215 0.1634 0.3360; C 0.6111 0.0594 0.7321; C 0.5044 0.1395 0.8461; C 0.3082 0.4683 0.6694; C 0.3481 0.3722 0.8155; C 0.5383 0.1090 0.1154; C 0.6721 0.2067 0.0691; C 0.8185 0.4318 0.4132; C 0.8444 0.3535 0.2490; C 0.4453 0.3903 0.0945; C 0.3203 0.2758 0.0627; C 0.2348 0.0344 0.4193; C 0.2048 0.0778 0.2405; H 0.6131 0.0307 0.6561; H 0.6034 0.9991 0.7846; H 0.6764 0.0971 0.7466; H 0.5457 0.1962 0.8831; H 0.5126 0.0707 0.8864; H 0.4329 0.1618 0.8481; H 0.3425 0.5383 0.6832; H 0.2413 0.4696 0.7065; H 0.2986 0.4590 0.5892; H 0.4005 0.3222 0.8421; H 0.2803 0.3413 0.8320; H 0.3548 0.4427 0.8536; H 0.4879 0.1021 0.1748; H 0.5637 0.0363 0.0947; H 0.5054 0.1413 0.0497; H 0.6442 0.2725 0.0337; H 0.6783 0.1496 0.0124; H 0.7397 0.2237 0.0986; H 0.7845 0.4140 0.4834; H 0.8073 0.5091 0.3960; H 0.8924 0.4215 0.4216; H 0.8610 0.2764 0.2403; H 0.9072 0.3953 0.2600; H 0.8116 0.3765 0.1793; H 0.4138 0.4629 0.0987; H 0.4591 0.3749 0.0156; H 0.5095 0.3921 0.1362; H 0.3538 0.2266 0.0091; H 0.2892 0.3357 0.0207; H 0.2673 0.2356 0.1020; H 0.2985 0.0009 0.4463; H 0.2058 0.0758 0.4819; H 0.1864 0.9774 0.3978; H 0.1706 0.1438 0.2141; H 0.1537 0.0213 0.2541; H 0.2519 0.0537 0.1817"}, "gas": {"Co(C6H12N3S2)3": {"search": "The learned potential OrbMol-v2 relaxed 40 shaken starts, with any groups turned, and no other isomer tried. DFT relaxed the shape that it has in the crystal's start, and the potential's lowest. They ended within 0.3 kJ/mol.", "ligand_atoms_at_bonding_distance": "Co has 6 S", "dipole_D": 3.31, "symmetry_within_0.3_Å": {"symmetry_number": 1, "is_chiral": true}, "structure_Å": "Co -0.045 0.507 -0.043; S -0.956 1.577 -1.793; S 1.540 2.086 0.139; S -1.725 -0.962 -0.250; S -1.302 1.793 1.291; S 0.867 -0.507 1.737; S 1.225 -0.717 -1.404; N 1.580 2.350 -2.625; N -2.473 -0.485 2.372; N 1.004 -2.880 0.326; N -0.079 2.319 -4.170; N 3.449 2.924 -1.483; N -2.775 -2.587 1.541; N -2.757 1.484 3.467; N 0.593 -2.994 2.570; N 1.788 -3.262 -1.772; C 0.293 2.096 -2.869; C 2.170 2.438 -1.431; C -2.328 -1.308 1.332; C -2.212 0.825 2.394; C 0.810 -2.212 1.464; C 1.321 -2.350 -0.858; C -1.449 2.134 -4.616; C 0.845 3.002 -5.069; C 4.281 3.050 -0.299; C 3.946 3.481 -2.737; C -2.519 -3.673 0.609; C -3.601 -2.930 2.689; C -2.587 2.917 3.643; C -3.721 0.793 4.314; C 0.201 -2.442 3.856; C 0.855 -4.425 2.561; C 2.200 -2.855 -3.104; C 2.117 -4.612 -1.328; H -1.875 1.239 -4.142; H -1.454 2.010 -5.707; H -2.094 2.993 -4.352; H 1.004 4.053 -4.766; H 0.421 2.985 -6.081; H 1.822 2.502 -5.067; H 4.097 3.996 0.242; H 5.337 3.014 -0.601; H 4.066 2.221 0.389; H 3.295 4.294 -3.096; H 3.981 2.712 -3.524; H 4.955 3.875 -2.566; H -1.563 -3.505 0.094; H -3.318 -3.765 -0.149; H -2.471 -4.615 1.179; H -3.029 -3.529 3.422; H -4.465 -3.528 2.355; H -3.944 -2.013 3.176; H -3.235 3.500 2.963; H -1.545 3.197 3.430; H -2.831 3.178 4.681; H -4.642 0.537 3.761; H -3.983 1.452 5.151; H -3.292 -0.141 4.705; H 1.077 -2.162 4.470; H -0.372 -3.210 4.400; H -0.423 -1.551 3.706; H -0.081 -4.993 2.708; H 1.546 -4.683 3.382; H 1.296 -4.705 1.600; H 1.464 -2.154 -3.524; H 3.181 -2.345 -3.100; H 2.264 -3.745 -3.743; H 2.961 -4.613 -0.615; H 2.395 -5.208 -2.206; H 1.254 -5.075 -0.830"}}}, "doubts": ["Some of these results are doubtful; see the notes after them."], "notes_on_the_results": {"doubts": ["Free Co(C6H12N3S2)3 has 2 modes under 15 cm⁻¹ in size. Unless it's only a group's turning, such a mode swings too far in the harmonic model, and each may overstate the pressure two to four times."]}, "run_times": ["r²SCAN single point on a molecule, to choose its spin, in VASP, 3 runs (70 atoms): 149 to 383 s each on 32 vCPUs (AMD EPYC, Intel Xeon).", "rev-vdW-DF2 relaxation of a crystal and its cell in VASP (280 atoms): 3,005 s on 32 vCPUs (Intel Xeon).", "rev-vdW-DF2 force constants of a crystal by finite differences in VASP, 48 runs (280 atoms): 2,663 to 7,377 s each on 32 vCPUs (AMD EPYC, Intel Xeon).", "phonons and free energies from the force constants, in Phonopy, 2 runs (280 atoms): 27 to 37 s each on 4 vCPUs (AMD EPYC).", "single points on a crystal, up to r²SCAN+rVV10, in VASP (280 atoms): 2,020 s on 32 vCPUs (AMD EPYC).", "single points on a crystal, up to PBE0, in VASP (280 atoms): 11,274 s on 32 vCPUs (AMD EPYC).", "rev-vdW-DF2 single point on a molecule in its crystal's shape, in VASP (70 atoms): 298 s on 32 vCPUs (AMD EPYC).", "a search of a molecule's shapes, with the learned potential OrbMol-v2 (70 atoms): 351 s on 8 vCPUs (AMD EPYC).", "rev-vdW-DF2 relaxation of a molecule in VASP, 2 runs (70 atoms): 2,495 to 4,019 s each on 32 vCPUs (AMD EPYC, Intel Xeon).", "rev-vdW-DF2 force constants of a molecule by finite differences in VASP, 15 runs (70 atoms): 1,672 to 5,290 s each on 32 vCPUs (AMD EPYC, Intel Xeon).", "single points on a molecule, up to r²SCAN+rVV10, in VASP (70 atoms): 734 s on 32 vCPUs (AMD EPYC).", "single points on a molecule, up to PBE0, in VASP (70 atoms): 1,173 s on 32 vCPUs (AMD EPYC)."]}